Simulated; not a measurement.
{"formula": "AgCuHgSiSe4", "space_group": "I-4", "property": "point defect", "of": {"defect": "Se vacancy"}, "method": {"name": "HSE06 supercell at one k-point, with the atoms held where r²SCAN left them after a search in PBEsol, and corrected for its size", "program": "VASP 6.6.1, with our DFT code for the band gap and the permittivities, our DFT code for the step to the valence-band top, and pydefect 0.10.1 for the correction", "known_error": "Seven anion vacancies' levels were 0.5 eV from measured ones on average. Any check of this hybrid's levels against measurement, here or in the notes, used r²SCAN's step from the supercell's highest filled level to the valence-band top. None was repeated with the hybrid's own step, which is used here. That step is calculated in our DFT code, and is taken to be the same in VASP."}, "notes": ["Charges from +2 to −2 were calculated, in a supercell of 48 atoms whose images lie 10.8 Å apart. There, at one mean-value k-point, away from Γ, VASP relaxed 15 defect structures with PBEsol, and then, with r²SCAN, the best at each charge that the defect held. A relaxation stops, often at its first step in the second functional, once it is predicted to gain under 4 meV more in the first or 8 meV in the second, and that gain is counted. One that runs out of steps may have up to 50 meV left. The size correction (after Kumagai and Oba) uses a static permittivity of 11.9 to 18.4 by axis, from our DFT code's perturbation theory with r²SCAN. That functional gives this crystal a direct gap of only 0.17 eV, so the permittivity is a rough one, from a coarse k-mesh that avoids the points of high symmetry.", "The remaining notes are on the crystal's structure and ground state.", "r²SCAN puts Cu's and Ag's filled d levels too high, so such a compound's gap is typically 0.6 to 1.1 eV too narrow, and can close."], "caution": "Some of these results are doubtful; see the notes after them.", "values": {"host_band_gap_eV": 0.85, "stable_charges": [2, 0], "transition_levels": [{"charges": "+2/0", "above_valence_band_eV": 0.34, "below_conduction_band_eV": 0.51}]}, "structure": {"cell": {"a": 5.864, "c": 11.209}, "sites": [["Ag", "2a", 0, 0, 0], ["Cu", "2b", 0, 0, 0.5], ["Hg", "2c", 0, 0.5, 0.25], ["Si", "2d", 0, 0.5, 0.75], ["Se", "8g", 0.2034, 0.2641, 0.6251]], "relaxed_in": "r²SCAN", "starting_structure": "a calculated one from the Open Quantum Materials Database"}, "ground_state": {"method": "r²SCAN", "program": "our DFT code", "energy_above_hull_meV_per_atom": 8, "magnetic_order": "none"}, "notes_on_the_results": {"notes": ["VASP then ran HSE06 on four of the defect's structures and on the perfect cell, with the atoms held. Those are the states that were stable in r²SCAN or might become so, and the hybrid hasn't tested any other charge. The valence-band top is the perfect cell's highest level, moved by HSE06's own step from its k-point to the true top, and the gap of 0.8 eV is HSE06's by our DFT code. These values leave out spin–orbit coupling, which narrows the ground state's gap by 0.04 eV. The step from the perfect cell's highest filled level to the valence-band top is 0.14 eV, by two HSE06 runs in our DFT code on r²SCAN's structures: the perfect supercell at its one k-point, and the crystal's own cell on a k-mesh. Having only one k-point shifts that level, usually downwards through the exact exchange, and counting the step from it cancels that error.", "As the Fermi level rises through the gap, the defect's charge goes from +2 to 0. (+2/0) lies 0.34 eV above the valence-band top and 0.51 eV below the conduction-band bottom. It takes more than one electron at once (negative U), and there the charge +1 lies at most 0.34 eV higher (as 0 with a free hole). No negative state was found to be stable in the gap (though the crossing (0/−1) lies only 0.33 eV inside the conduction band).", "Counting from the valence-band top, the study from r²SCAN's energies, in the same gap, has (+2/0) at 0.14 eV.", "At a charge of +2, its nearest Si (at first 2.30 Å away) moves about 0.6 Å outwards, its nearest Cu (at first 2.41 Å away) moves about 0.7 Å outwards, its nearest Ag (at first 2.63 Å away) moves about 0.65 Å outwards, and its nearest Hg (at first 2.72 Å away) moves about 0.6 Å outwards. At a charge of 0, one Hg atom nearby moves 2.7 Å, into the empty site, and then has 1 Si at 2.65 Å, 1 Cu at 2.70 Å and 1 Ag at 2.93 Å.", "At a charge of 0 it has in effect become Hg on Se's site beside a vacancy of Hg. No barrier to that change was calculated, so a plain vacancy may persist, with other levels. Only the nearest neighbours are listed, so longer bonds may be left out."]}, "run_times": {"this_property": ["Our DFT code, r²SCAN single point (8 atoms, 4×4×4 k-mesh): 10 s on 4 vCPUs (AMD EPYC).", "Our DFT code, HSE06 single point with band energies, 2 runs (8 atoms, 75 k-points): 58 s (bands at 2 k-points) and 87 s (bands at 3 k-points) on 16 vCPUs (AMD EPYC).", "Our DFT code, HSE06 single point (8 atoms, 75 k-points): 43 s on 16 vCPUs (AMD EPYC).", "Our DFT code, r²SCAN single point with band energies (8 atoms, 5×5×5 k-mesh, bands at 4 k-points): 13 s on 4 vCPUs (AMD EPYC).", "Our DFT code, r²SCAN DFPT permittivity and Born charges with their ground state (8 atoms, 4×4×4 k-mesh): 3.9 min on 16 vCPUs (AMD EPYC).", "Our DFT code, r²SCAN DFPT Γ-point phonons with their ground state (8 atoms, 4×4×4 k-mesh): 9.1 min on 16 vCPUs (AMD EPYC).", "pydefect, finite-size charge corrections, 19 runs: 2 to 3 s each on 4 vCPUs, summing to 39 s.", "Our DFT code, HSE06 single point of the perfect supercell for the step to the valence-band top (48 atoms, 1 k-point): 37 s on 16 vCPUs (Intel Xeon).", "Our DFT code, HSE06 single point with band edges for the step to the valence-band top (8 atoms, 125 k-points): 55 s on 16 vCPUs (Intel Xeon).", "Its runs, timed or not, include those on the perfect crystal, and the semilocal search for the defect's structures."]}}